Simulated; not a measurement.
{"material": "amorphous Ge₀.₇B₀.₃O₁.₈₅ on Si", "family": "amorphous insulators on silicon, germanium and other cubic channels", "design": {"channel": "Si", "host": "Ge", "guest": "B", "share": 0.3, "nitrogen": 0}, "what": "one cell of amorphous Ge₀.₇B₀.₃O₁.₈₅", "formula": "B12Ge28O74", "method": "Quenched from the melt with the learned potential PET-MAD, which also gave the vibrations, and relaxed with its cell in r²SCAN (our DFT code). The gap with vibrations is from one snapshot, so its difference from the gap at rest is noisy. A gap is at Γ. It passes over one filled level for every 20 anions, and up to as many empty ones that are spread over fewer than ten atoms. The optical permittivity is from r²SCAN in VASP.", "check_against_measurements": {"summary": "This method failed its check, against internal photoemission from one group on 12 channels and photoemission from seven groups on silicon. Between channels, a change in the insulator's conduction edge over the channel's valence edge was 0.68 eV off (root mean square), where 0.5 was allowed and predicting no change gives 0.70. A change of insulator was 0.69 eV off for electrons, against 0.64, and 0.87 for holes, against 0.92. Without silica, both were about twice as far off as predicting no change. Against internal photoemission, the conduction edges of insulators other than silica lay 0.5 eV too low on silicon, on average, and 0.5 eV too high on germanium. Barriers for holes were 0.7 eV too high on average, and Al₂O₃'s and HfO₂'s on silicon 0.9 to 2.3 eV too high. Nine of the alloy channels weren't compared, SiGe among them. The channel's gap, which the barrier for electrons subtracts, is unchecked, as are the density, the permittivity and the bonds.", "properties": {}}, "caveats": ["By our own rule, a cell is partly crystallised if its cations' strongest Bragg peak is over half a perfect crystal's. Glassy ones have 0.15 to 0.4 of it, and some lie between.", "The hybrid's gaps of these glasses can miss those of real films by about 2 eV either way. Silica's is 9.9 eV against a measured 8.9 (Afanas'ev and Stesmans, 2000)."], "quench_ps": 15.0, "partly_crystallised": false, "density_g_cm3": 3.246, "optical_permittivity_zz": 2.39, "gap_ev": {"r2scan": 4.264, "hse06": 5.524, "dielectric_dependent_pbe0": 8.139, "dielectric_dependent_pbe0_with_vibrations": 7.771}, "cations": {"B": {"anions_around": 3.0, "median_bond_angstrom": 1.37}, "Ge": {"anions_around": 4.0, "median_bond_angstrom": 1.746}}, "largest_force_left_ev_angstrom": 0.025, "structure_from_learned_potential": {"lattice_angstrom": [[11.97, 0.0, 0.0], [0.0, 11.97, 0.0], [0.0, 0.0, 11.97]], "sites_fractional": [["O", 0.7976, 0.7841, 0.5535], ["O", 0.6992, 0.673, 0.1746], ["O", 0.6831, 0.2829, 0.6709], ["Ge", 0.0821, 0.0267, 0.9056], ["B", 0.3068, 0.0908, 0.8736], ["O", 0.8786, 0.4458, 0.4886], ["O", 0.5452, 0.7073, 0.8182], ["Ge", 0.4308, 0.9334, 0.1669], ["Ge", 0.4738, 0.8315, 0.4002], ["O", 0.8866, 0.3381, 0.2795], ["B", 0.9158, 0.5415, 0.5376], ["O", 0.1559, 0.4683, 0.1734], ["O", 0.7849, 0.5488, 0.976], ["B", 0.7884, 0.6468, 0.2405], ["Ge", 0.5595, 0.2198, 0.6276], ["B", 0.645, 0.6582, 0.7908], ["Ge", 0.8399, 0.7114, 0.6727], ["O", 0.1992, 0.8858, 0.4051], ["Ge", 0.2801, 0.7685, 0.0356], ["O", 0.4733, 0.5065, 0.92], ["O", 0.4073, 0.7242, 0.4712], ["O", 0.8633, 0.5733, 0.635], ["Ge", 0.1912, 0.6007, 0.2238], ["Ge", 0.2119, 0.3121, 0.8654], ["O", 0.5913, 0.4603, 0.1233], ["O", 0.5494, 0.009, 0.1323], ["O", 0.3053, 0.423, 0.8688], ["B", 0.6511, 0.1844, 0.4144], ["O", 0.0039, 0.601, 0.4958], ["Ge", 0.5743, 0.6017, 0.1526], ["O", 0.6163, 0.8395, 0.4268], ["O", 0.0688, 0.2406, 0.1889], ["O", 0.5694, 0.1641, 0.493], ["O", 0.291, 0.6599, 0.1349], ["O", 0.288, 0.1934, 0.8271], ["Ge", 0.3935, 0.4006, 0.538], ["Ge", 0.2924, 0.9962, 0.3725], ["O", 0.3223, 0.7036, 0.9101], ["O", 0.5116, 0.5984, 0.2862], ["O", 0.3761, 0.8768, 0.0458], ["O", 0.1449, 0.825, 0.0388], ["O", 0.9193, 0.2313, 0.6525], ["O", 0.6591, 0.3473, 0.9229], ["Ge", 0.7376, 0.4586, 0.8716], ["O", 0.8546, 0.0256, 0.5102], ["O", 0.5125, 0.6847, 0.0519], ["O", 0.0318, 0.795, 0.4667], ["O", 0.8016, 0.6911, 0.3451], ["O", 0.7827, 0.0502, 0.131], ["O", 0.0387, 0.1417, 0.8288], ["Ge", 0.5794, 0.5222, 0.3913], ["Ge", 0.9021, 0.5442, 0.0618], ["O", 0.3211, 0.0079, 0.2296], ["O", 0.8739, 0.5815, 0.2007], ["Ge", 0.1848, 0.2252, 0.4852], ["O", 0.0353, 0.9889, 0.4264], ["O", 0.4096, 0.0429, 0.8676], ["O", 0.9144, 0.8456, 0.1214], ["O", 0.6569, 0.5444, 0.7865], ["B", 0.4027, 0.4177, 0.926], ["Ge", 0.8068, 0.2601, 0.7428], ["O", 0.4549, 0.3219, 0.6434], ["B", 0.8574, 0.9891, 0.6186], ["O", 0.2694, 0.3413, 0.4943], ["O", 0.9967, 0.6454, 0.0145], ["O", 0.79, 0.1572, 0.8453], ["O", 0.1769, 0.6864, 0.5451], ["O", 0.2551, 0.1305, 0.404], ["O", 0.1165, 0.3418, 0.7583], ["O", 0.4606, 0.8205, 0.2552], ["O", 0.2255, 0.0307, 0.9283], ["O", 0.8445, 0.3879, 0.803], ["Ge", 0.0853, 0.3599, 0.1056], ["Ge", 0.799, 0.3804, 0.3869], ["Ge", 0.2949, 0.6328, 0.4806], ["Ge", 0.4578, 0.6511, 0.9194], ["O", 0.1441, 0.1591, 0.6092], ["O", 0.9594, 0.7682, 0.7318], ["B", 0.988, 0.8782, 0.7449], ["Ge", 0.9865, 0.2358, 0.3082], ["O", 0.0639, 0.2773, 0.4244], ["B", 0.0709, 0.6935, 0.5027], ["O", 0.6204, 0.2322, 0.122], ["B", 0.5078, 0.0592, 0.8122], ["O", 0.4972, 0.4111, 0.4339], ["O", 0.9562, 0.9578, 0.668], ["O", 0.081, 0.6994, 0.2288], ["B", 0.0885, 0.8889, 0.4348], ["Ge", 0.7094, 0.7313, 0.4513], ["O", 0.4363, 0.3275, 0.99], ["Ge", 0.054, 0.2184, 0.7072], ["O", 0.16, 0.2961, 0.9993], ["O", 0.7605, 0.9946, 0.6807], ["O", 0.6493, 0.1185, 0.3205], ["O", 0.9598, 0.4114, 0.0507], ["O", 0.6001, 0.0112, 0.8607], ["O", 0.2506, 0.5748, 0.3537], ["O", 0.7294, 0.2644, 0.4389], ["Ge", 0.5746, 0.3422, 0.041], ["O", 0.0009, 0.0359, 0.0267], ["O", 0.4149, 0.9583, 0.4424], ["O", 0.0556, 0.9029, 0.8321], ["Ge", 0.8725, 0.9688, 0.0492], ["Ge", 0.0306, 0.7579, 0.1021], ["B", 0.9339, 0.0409, 0.4294], ["O", 0.5126, 0.1123, 0.712], ["O", 0.9126, 0.1153, 0.3447], ["O", 0.6997, 0.4685, 0.3282], ["Ge", 0.6524, 0.1017, 0.1763], ["O", 0.6315, 0.6129, 0.4951], ["O", 0.7307, 0.7292, 0.7666], ["O", 0.3529, 0.5354, 0.5733], ["O", 0.8129, 0.9351, 0.9183], ["Ge", 0.7402, 0.0213, 0.8245]]}, "structure_after_r2scan": {"lattice_angstrom": [[11.941, -0.023, -0.018], [-0.023, 11.942, 0.004], [-0.018, 0.004, 12.008]], "sites_fractional": [["O", 0.7927, 0.7876, 0.5506], ["O", 0.6983, 0.6649, 0.1758], ["O", 0.678, 0.2819, 0.6752], ["Ge", 0.0838, 0.0237, 0.9038], ["B", 0.3071, 0.0941, 0.8747], ["O", 0.8889, 0.4482, 0.4813], ["O", 0.5529, 0.7127, 0.8263], ["Ge", 0.4308, 0.929, 0.1714], ["Ge", 0.4694, 0.8307, 0.4028], ["O", 0.8823, 0.3327, 0.2781], ["B", 0.9188, 0.5459, 0.532], ["O", 0.1471, 0.4647, 0.1894], ["O", 0.7832, 0.5462, 0.9799], ["B", 0.7886, 0.6424, 0.2417], ["Ge", 0.5584, 0.2148, 0.6243], ["B", 0.6504, 0.6623, 0.7937], ["Ge", 0.8399, 0.7135, 0.6668], ["O", 0.1999, 0.8932, 0.3953], ["Ge", 0.2801, 0.765, 0.0354], ["O", 0.4757, 0.5074, 0.9135], ["O", 0.4101, 0.7252, 0.482], ["O", 0.8604, 0.5756, 0.6262], ["Ge", 0.1897, 0.6, 0.2264], ["Ge", 0.2101, 0.3159, 0.8681], ["O", 0.5879, 0.4492, 0.1269], ["O", 0.5639, 0.9846, 0.1517], ["O", 0.3028, 0.4286, 0.8647], ["B", 0.6562, 0.1891, 0.4142], ["O", 0.0063, 0.6085, 0.4939], ["Ge", 0.5736, 0.5924, 0.154], ["O", 0.6145, 0.8385, 0.4147], ["O", 0.067, 0.2367, 0.1887], ["O", 0.5735, 0.1612, 0.4895], ["O", 0.2847, 0.6492, 0.1269], ["O", 0.2862, 0.1972, 0.8302], ["Ge", 0.3895, 0.3984, 0.5376], ["Ge", 0.2968, 0.0028, 0.3702], ["O", 0.3263, 0.7054, 0.9095], ["O", 0.5093, 0.5924, 0.2861], ["O", 0.3756, 0.8748, 0.0498], ["O", 0.1453, 0.8231, 0.0369], ["O", 0.9176, 0.2316, 0.6539], ["O", 0.6581, 0.3467, 0.9227], ["Ge", 0.7365, 0.459, 0.8728], ["O", 0.8538, 0.0283, 0.5114], ["O", 0.5102, 0.6778, 0.0565], ["O", 0.035, 0.8027, 0.4647], ["O", 0.8019, 0.6899, 0.3449], ["O", 0.7861, 0.0542, 0.1271], ["O", 0.0391, 0.1398, 0.8295], ["Ge", 0.5781, 0.5196, 0.3925], ["Ge", 0.9017, 0.5415, 0.0644], ["O", 0.3316, 0.0198, 0.2296], ["O", 0.8753, 0.578, 0.2032], ["Ge", 0.1816, 0.2258, 0.4858], ["O", 0.0399, 0.9985, 0.4355], ["O", 0.4116, 0.049, 0.8689], ["O", 0.9141, 0.8443, 0.1201], ["O", 0.6608, 0.5482, 0.7871], ["B", 0.4014, 0.421, 0.9202], ["Ge", 0.8048, 0.261, 0.7433], ["O", 0.4497, 0.3132, 0.6384], ["B", 0.8567, 0.9927, 0.62], ["O", 0.2612, 0.3468, 0.4934], ["O", 0.9968, 0.643, 0.0175], ["O", 0.7926, 0.1583, 0.8465], ["O", 0.1792, 0.6937, 0.5449], ["O", 0.261, 0.1362, 0.4073], ["O", 0.1114, 0.3431, 0.7635], ["O", 0.4365, 0.8137, 0.2619], ["O", 0.2271, 0.0297, 0.9267], ["O", 0.8424, 0.3897, 0.8021], ["Ge", 0.0847, 0.359, 0.1094], ["Ge", 0.8015, 0.381, 0.3878], ["Ge", 0.2961, 0.6344, 0.4841], ["Ge", 0.4614, 0.652, 0.9208], ["O", 0.1445, 0.1629, 0.612], ["O", 0.9623, 0.7692, 0.7223], ["B", 0.9898, 0.879, 0.7413], ["Ge", 0.9829, 0.2306, 0.306], ["O", 0.0575, 0.2693, 0.4248], ["B", 0.0734, 0.7009, 0.5008], ["O", 0.5987, 0.2113, 0.1024], ["B", 0.509, 0.0599, 0.8113], ["O", 0.4952, 0.4088, 0.4358], ["O", 0.9554, 0.9622, 0.6701], ["O", 0.0825, 0.7021, 0.2304], ["B", 0.092, 0.8972, 0.4335], ["Ge", 0.7071, 0.7317, 0.4472], ["O", 0.4318, 0.3296, 0.9835], ["Ge", 0.0525, 0.2189, 0.7096], ["O", 0.1659, 0.3022, 0.0048], ["O", 0.7597, 0.9972, 0.6815], ["O", 0.6582, 0.136, 0.3135], ["O", 0.9597, 0.4087, 0.0516], ["O", 0.6016, 0.0144, 0.8624], ["O", 0.2552, 0.5809, 0.3545], ["O", 0.7333, 0.2678, 0.4487], ["Ge", 0.5696, 0.3367, 0.037], ["O", 0.0043, 0.0326, 0.0255], ["O", 0.4159, 0.9605, 0.4442], ["O", 0.0586, 0.9004, 0.829], ["Ge", 0.8742, 0.9682, 0.0482], ["Ge", 0.0314, 0.7573, 0.1028], ["B", 0.9341, 0.0426, 0.4319], ["O", 0.5136, 0.1047, 0.7068], ["O", 0.9102, 0.1084, 0.3409], ["O", 0.6993, 0.4665, 0.3301], ["Ge", 0.6535, 0.0978, 0.1742], ["O", 0.6299, 0.6135, 0.4935], ["O", 0.7359, 0.7327, 0.7655], ["O", 0.3523, 0.534, 0.575], ["O", 0.8149, 0.9351, 0.9173], ["Ge", 0.7416, 0.0226, 0.8252]]}, "run_times": ["r²SCAN and HSE06 on the channel's crystal in our DFT code (8 atoms): 26 s on 16 vCPUs (Intel Xeon).", "melt, quench and vibrations of the glass with PET-MAD, 6 runs (114 atoms): 2,451 to 2,650 s each on 4 vCPUs (AMD EPYC).", "r²SCAN relaxation of the glass in our DFT code, 6 runs (114 atoms): 265 to 439 s each on 16 vCPUs (AMD EPYC, Intel Xeon).", "levels of the glass in our DFT code, once with HSE06 and twice with dielectric-dependent PBE0, 6 runs (114 atoms): 340 to 924 s each on 16 vCPUs (AMD EPYC, Intel Xeon).", "melt and quench of the insulator on the channel with PET-MAD, 10 runs (235 atoms): 533 to 1,844 s each on 16 vCPUs (AMD EPYC, Intel Xeon).", "r²SCAN relaxation of the stack in our DFT code, 10 runs (235 atoms): 141 to 675 s each on 16 vCPUs (AMD EPYC, Intel Xeon)."]}